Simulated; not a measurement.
{"kind": "the pinning of a ferroelectric domain wall by a point defect", "material": "HfO₂", "phase": "the polar orthorhombic phase (Pca2₁), with its long axis a, its polar and spacer layers of oxygen stacked along b, and its polar axis c. Its non-polar parent is taken as the cubic fluorite", "condition": "a bulk crystal strained across its polar axis, by −1% in both directions, with c relaxed, as in a film", "wall": "180° wall on (010), with the tetragonal pattern kept and the polar layers in register", "domains": "B is A under the operation (−a,b,−c) about a cation's site of the cubic fluorite. The tetragonal pattern is the oxygen columns' alternating shift along a.", "route": "As the wall moves, each oxygen stays within its own tetrahedron of cations.", "defect": "Zr in place of Hf, neutral", "site": "at (0, 0, 0) of the non-polar parent's cell", "method": "Plane-wave PAW DFT at 0 K, with no applied field and no zero-point energy, in our DFT code, whose builds are named with the runs below. The main method is r²SCAN+rVV10, on whose forces the structures were relaxed. The periodic cell has 216 sites and two walls, and is 45 Å long. Its vectors are held at the clean cell's, midway through a step. The defect repeats every 7.3 Å along the wall, one to 53 Å², and every energy is for that area. One wall was put at 4 places, 5.0 Å apart. At each, the defect began on its own site, wherever the switching had carried that, and its diffusion wasn't searched. Deep in a domain the defect lies 13.7 Å or more from either wall. Each time DFT relaxed it, the learned potential PET-MAD then relaxed 11 shaken copies, and DFT tried the lowest other forms that it found, and those from the wall's other places, if any. PET-MAD also relaxed up to 10 starts each time with one nearby oxygen moved by about 1 Å. DFT tried up to three low forms from those, and any like forms from the other places, short of a hop, which lowered none of the structures. A wall's stated distance leaves out any slide or lean of under a fifth of a step. At its lowest place, the host's moves and any empty site count from a clean cell whose wall lies only about there, which can shift them by 0.1 Å or more. A climbing elastic band joins each place to the next. It began on the clean wall's path, and on another too where PET-MAD found a lower one from other orders of the moving rows. The values in r²SCAN, PBEsol, LDA and HSE06 are single points on the main method's structures, stretched to each one's own lattice, which tend to agree better than separate relaxations would. At this wall the LDA can favour the form halfway through a step, where it usually has no point. So its barriers, which count from a band's ends, can lie far under its highest climbs, as they did by 21 to 69% in three alloys that are rich in Zr. Our DFT code's energies are on a shifted 2×2×1 k-mesh, at a cutoff of 540 eV (510 in HSE06). Its search for lower electronic states was on for each of those points, which were closed shells, without spin.", "numerical_checks": "For 55 cases in AlN, GaN and ZnO, a cell of 1.5 or 2 times the area, with longer columns, changed 54 bindings by 0.012 eV on average (7% of their mean size, and 0.15 eV at most, though some under 0.04 eV rose by half or more), and one by 0.22 eV, or 46% (GaN's N vacancy with a charge of +3, which took another form in the wider cell). But the barrier through the defect, less the clean wall's, fell in 46 of the 47 that have one, on average by about 100% of its mean size, and in nine enough to change its sign. For three defects in PbTiO₃, at 2.25 times the area, those two changes were 27% and 87%. For six at HfO₂'s Pbca wall, at twice the area, they were 7% and 104%, and for a charged vacancy the second changed sign. At another of HfO₂'s (010) walls three bindings fell by 8 to 38%, most for a charged vacancy that had held the wall partway through a step. So barriers, and such bindings, hold only for the cell that is named. Other walls of fluorites, and the niobates, hadn't been compared so. In 16 cases VASP's bindings on the same structures differed by 4% on average. Three times as many shaken copies changed none of 15 defects in AlN, HfO₂ and PbTiO₃ by over 1 meV, but shakes can miss a lower form altogether. Only fluorites can have had such starts, and the method says if they did. ", "series": ["The 180° wall on (010), with the tetragonal pattern kept and the polar layers in register, moving so that each oxygen stays within its own tetrahedron of cations, in HfO₂, a bulk crystal strained across its polar axis, by −1% in both directions, with c relaxed, as in a film, with a defect at (0, 0, 0) of the non-polar parent's cell, in a supercell of 216 sites, changing the defect", "The 180° wall on (010), with the tetragonal pattern kept and the polar layers in register, moving so that each oxygen stays within its own tetrahedron of cations, in HfO₂, with Zr in place of Hf, neutral, at (0, 0, 0) of the non-polar parent's cell, changing the biaxial strain"], "lab_check": "No measured wall energy, barrier or binding energy was found for HfO₂ or ZrO₂, so these values are unchecked. Of the first twelve 180° walls calculated in Hf₀.₅Zr₀.₅O₂, the main method's lowest is the one that is locally Pbca, which is the one that has been imaged (PMC8814215). That is a weak test, since earlier calculations agree. A preprint's line scans find more La at two of HfO₂'s walls than in the domains (arXiv:2603.15041), and our mark, set beforehand, was that La paired with a vacancy binds by over 0.05 eV at more than half of the walls. It does so at four of the six that were calculated, one of them by only 0.07 eV, and the other two give no binding, since the vacancy hops. That too is weak, as it tests only a sign, and our rule for telling a hop was settled after those runs.", "frame": "The wall lies in the xy plane, with the domain A above it and B below, and a step moves it upwards, so that B grows. From the non-polar parent, A's cations are shifted against its anions towards +x, and B's towards −x, and at a 90° wall both towards +z as well. A row is a line of atoms along x.", "meanings": "The binding energy is how far the lowest of the wall's places lies below the defect deep in the domain that it prefers. It's about zero or negative for a defect that repels the wall. The highest climb is the largest rise from any place to a later one as the wall passes, where steps beyond those calculated are taken to have the clean barrier.", "binding_energy_eV": {"r²SCAN+rVV10": 0.035, "r²SCAN": 0.032, "PBEsol": 0.029, "LDA": 0.035, "HSE06": 0.024}, "energy_deep_in_B_less_that_deep_in_A_eV": {"r²SCAN+rVV10": 0.0, "r²SCAN": 0.0, "PBEsol": 0.0, "LDA": 0.0, "HSE06": 0.001}, "clean_wall's_barrier_eV": {"r²SCAN+rVV10": 0.213, "r²SCAN": 0.235, "PBEsol": 0.182, "LDA": 0.128, "HSE06": 0.193}, "barrier_of_the_step_through_the_defect_upwards_and_downwards_eV": {"r²SCAN+rVV10": [0.165, 0.205], "r²SCAN": [0.184, 0.221], "PBEsol": [0.143, 0.175], "LDA": [0.092, 0.132], "HSE06": [0.153, 0.175]}, "highest_climb_to_pass_the_defect_upwards_and_downwards_eV": {"r²SCAN+rVV10": [0.247, 0.252], "r²SCAN": [0.268, 0.271], "PBEsol": [0.211, 0.213], "LDA": [0.163, 0.167], "HSE06": [0.217, 0.217]}, "agreement": "The methods agree on the sign of the defect's binding energy to the wall, and span 31% of the largest value. The methods agree on the sign of the barrier of the step through the defect, as the mean of its two directions, less the clean wall's, and span 50% of the largest value. The methods agree on the sign of the highest climb to pass the defect, in the harder direction, less the clean wall's barrier, and span 38% of the largest value.", "as_the_wall_passes": {"states": ["defect deep in A", "wall 8.7 Å below the defect", "top of band 1", "wall 3.7 Å below the defect", "top of band 2", "wall 1.2 Å above the defect", "top of band 3", "wall 6.2 Å above the defect", "defect deep in B"], "energies_eV": {"r²SCAN+rVV10": [0.0, 0.001, 0.217, 0.006, 0.171, -0.035, 0.193, -0.004, 0.0], "r²SCAN": [0.0, 0.001, 0.239, 0.005, 0.189, -0.032, 0.216, -0.003, 0.0], "PBEsol": [0.0, 0.001, 0.184, 0.003, 0.146, -0.029, 0.166, -0.003, 0.0], "LDA": [0.0, 0.001, 0.132, 0.006, 0.097, -0.035, 0.112, -0.004, 0.0], "HSE06": [0.0, 0.002, 0.192, -0.002, 0.152, -0.024, 0.179, -0.003, 0.001]}}, "in_r²SCAN+rVV10": {"clean_wall_energy_mJ_per_m2": 465, "single_domain": {"lattice_Å": {"a": 5.179, "b": 4.967, "c": 5.076}, "tensile_stress_GPa": {"a": -5.3, "b": -5.1, "c": 0.0}, "change_of_polarisation_as_the_wall_passes_by_Berry_phases_µC_per_cm2": 114.3}, "deep_in_A": {"Zr in place of Hf": {"distances_to_the_nearest_counter_ions_Å": [2.02, 2.12, 2.12, 2.15, 2.17, 2.21, 2.23, 3.26], "Bader_charge": 2.69}, "furthest_move_of_a_host_atom": "O, by 0.02 Å"}, "deep_in_B": {"Zr in place of Hf": {"distances_to_the_nearest_counter_ions_Å": [2.02, 2.12, 2.12, 2.15, 2.17, 2.21, 2.23, 3.26], "Bader_charge": 2.69}, "furthest_move_of_a_host_atom": "O, by 0.02 Å"}, "at_the_lowest_of_the_wall's_places": {"Zr in place of Hf": {"distances_to_the_nearest_counter_ions_Å": [2.02, 2.07, 2.11, 2.12, 2.23, 2.24, 2.37, 2.93], "Bader_charge": 2.7}, "furthest_move_of_a_host_atom": "O, by 0.04 Å"}}, "from_the_last_filled_level_to_the_first_empty_one_on_the_k-mesh_deep_in_A_deep_in_B_and_at_the_lowest_place_eV": {"r²SCAN+rVV10": [4.91, 4.9, 5.04], "HSE06": [6.03, 6.02, 6.17], "with_the_walls_and_no_defect": {"r²SCAN+rVV10": 5.06, "HSE06": 6.19}}, "structure_in_r²SCAN+rVV10": {"about": "The atoms within 3.9 Å of the defect at the lowest of the wall's places, in Å from it.", "atoms": ["Zr 0.000 0.000 0.000", "O -0.917 0.815 -1.605", "O -1.350 -0.995 1.205", "O 1.193 1.238 1.232", "O 1.744 -0.669 -1.002", "O -0.817 -1.813 -1.006", "O 1.195 -1.457 1.215", "O -1.356 1.504 1.224", "O 1.614 1.880 -1.572", "Hf 2.389 -0.019 2.414", "Hf -0.156 -2.432 2.409", "Hf 2.525 -2.441 0.009", "Hf -2.548 -2.436 0.008", "O 0.640 -0.644 3.416", "O -3.350 -0.661 -1.007", "O -0.803 3.363 -0.994", "Hf 2.436 0.216 -2.646", "Hf -2.689 -0.012 2.408", "Hf -0.106 2.501 -2.645", "Hf -0.150 2.750 2.413", "Hf 2.528 2.743 0.008", "Hf -2.551 2.737 0.009", "Hf -2.648 0.215 -2.649", "Hf -0.103 -2.679 -2.644"]}, "run_times": ["r²SCAN+rVV10 relaxation of the unit cell in our DFT code, with starts or steps proposed by the learned potential PET-MAD, and its Berry phases, 2 runs (12 atoms): 73 to 95 s each on 8 vCPUs (AMD EPYC).", "r²SCAN+rVV10 relaxations and elastic bands of a clean wall in our DFT code, with starts or steps proposed by the learned potential PET-MAD and a rough term for long-range fields (108 atoms): 9,140 s on 16 vCPUs (Intel Xeon).", "r²SCAN+rVV10 single points in our DFT code, with a search for lower electronic states, 3 runs (108 to 216 atoms): 713 to 2,987 s each on 16 vCPUs (AMD EPYC).", "r²SCAN+rVV10 relaxations and elastic bands of the clean wall in the defect's cell, in our DFT code, with starts or steps proposed by the learned potential PET-MAD (216 atoms): 5,732 s on 32 vCPUs (Intel Xeon).", "r²SCAN+rVV10 relaxations of the defect with the wall at one place, in our DFT code, with starts or steps proposed by the learned potential PET-MAD, 6 runs (216 atoms): 309 to 497 s each on 16 vCPUs (AMD EPYC, Intel Xeon).", "r²SCAN+rVV10 relaxations in our DFT code, where the defect's forms at the wall's places differed, from each other's: 6 s on 16 vCPUs (Intel Xeon).", "a search by the learned potential PET-MAD for forms of the defect with one anion moved far, and r²SCAN+rVV10 relaxations in our DFT code of any low ones, 6 runs: 120 to 200 s each on 16 vCPUs (AMD EPYC, Intel Xeon).", "r²SCAN+rVV10 elastic bands of one step of the wall, in our DFT code, with starts or steps proposed by the learned potential PET-MAD, 3 runs (216 atoms): 1,758 to 2,249 s each on 16 vCPUs (AMD EPYC, Intel Xeon).", "r²SCAN relaxation of the unit cell in our DFT code, with starts or steps proposed by the learned potential PET-MAD, and its Berry phases, 2 runs (12 atoms): 61 to 95 s each on 8 vCPUs (AMD EPYC).", "r²SCAN single points in our DFT code, with a search for lower electronic states, 2 runs (216 atoms): 1,873 to 2,811 s each on 16 vCPUs (AMD EPYC).", "PBEsol relaxation of the unit cell in our DFT code, with starts or steps proposed by the learned potential PET-MAD, and its Berry phases, 2 runs (12 atoms): 63 to 70 s each on 8 vCPUs (AMD EPYC).", "PBEsol single points in our DFT code, with a search for lower electronic states, 2 runs (216 atoms): 318 to 1,942 s each on 16 vCPUs (AMD EPYC, Intel Xeon).", "LDA relaxation of the unit cell in our DFT code, with starts or steps proposed by the learned potential PET-MAD, and its Berry phases, 2 runs (12 atoms): 55 to 97 s each on 8 vCPUs (AMD EPYC).", "LDA single points in our DFT code, with a search for lower electronic states, 2 runs (216 atoms): 773 to 1,158 s each on 16 vCPUs (AMD EPYC, Intel Xeon).", "HSE06 relaxation of the unit cell in our DFT code, with starts or steps proposed by the learned potential PET-MAD, 2 runs (12 atoms): 63 to 91 s each on 8 vCPUs (AMD EPYC).", "HSE06 single points in our DFT code, with a search for lower electronic states (216 atoms): 6,193 s on 32 vCPUs (Intel Xeon).", "HSE06 single points in our DFT code, with a search for lower electronic states (216 atoms): 317 s on one H100."]}